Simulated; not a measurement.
{"formula": "TiFe12", "space_group": "I4/mmm", "property": "magnetic moments under pressure", "method": {"name": "r²SCAN, from cells of slightly less and more volume with the shape and atoms relaxed, at 0 K", "program": "dft", "known_error": "In our tests of r²SCAN on three strongly magnetic metals, the net moment's fall with pressure was within 12% of the measured one in two of them, but three times too small in YFe₂, and in 29 crystals whose d ln m/d ln V was 1 or more, another meta-GGA found no magnetic order in half, and typically differed by a factor of two in the rest."}, "notes": ["The remaining notes are on the crystal's structure and ground state.", "r²SCAN puts the magnetic metals Cr, Fe and Co too low in energy beside many of their compounds, so one that has been made can seem unstable, most of all where that element is among its competing phases.", "r²SCAN can give a metal moments that are too large, or that the real one lacks, and can choose the wrong order."], "structure": {"cell": {"a": 8.321, "c": 4.727}, "sites": [["Ti", "2a", 0, 0, 0], ["Fe", "8f", 0.25, 0.25, 0.25], ["Fe", "8i", 0.3557, 0, 0], ["Fe", "8j", 0.2868, 0.5, 0]], "relaxed_in": "r²SCAN", "starting_structure": "a guess, made by putting other elements into a structure that a learned potential had relaxed, and scaling its cell"}, "values": {"log_moment_slope_with_log_volume": 0.63, "hydrostatic_bulk_modulus_GPa": 157}, "ground_state": {"method": "r²SCAN", "program": "dft", "energy_above_hull_meV_per_atom": 111, "magnetic_order": "ferrimagnetic"}, "notes_on_the_results": {"notes": ["With 2% less and more volume (steps of 0.02 in ln V), and the shape and atoms relaxed, in the same magnetic order, the pressure changes by +3.26 and −3.01 GPa, which is a bulk modulus of 157 GPa. Each 1% of volume changes a by 0.34% and c by 0.33%.", "The integral of the spin density's size, which is 2.85 μB per atom, changes by −1.28% when squeezed and by +1.22% when stretched, so d ln m/d ln V is 0.63. The net moment changes by −0.270 and +0.237 μB per formula unit."]}, "run_times": {"this_property": ["r²SCAN relaxation in a fixed cell, 5 runs (13 atoms, 648 k-points, spin-polarised): from 27 s (2 steps) to 66 s (3 steps) on 16 vCPUs (Intel Xeon), summing to 3.6 min."]}}